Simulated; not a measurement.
{"formula": "Hf2InN", "space_group": "R3m", "property": "optical response and colour of a metal", "method": {"name": "r²SCAN", "program": "dft", "known_error": "In our tests on 21 metals, its reflectance near 633 nm missed the measured one by 4 percentage points in the median, but by 19 to 28 in copper, TiN and AuAl₂, and in an earlier test by 38 in VN."}, "notes": ["The spectrum is that of independent particles, without local fields or spin–orbit coupling. The free electrons' damping isn't calculated, but taken as 0.1 eV. The transitions between bands are smeared by 0.1 eV, and their lifetimes, which would smooth peaks and dips, are left out.", "A reflectance is a flat surface's at normal incidence, and the colour is that of its mirror reflection in daylight. They and ε are means over polarisations. The film is free-standing and has that mean ε, and the sunlight is AM1.5G. The sphere is far smaller than the wavelength, and a value for a range is a mean over photon energy.", "The lowest plasmon is taken as the first energy at which ε₁ rises through zero with an ε₂ under 2, or under 5 if that zero is sharp. The strongest peak of energy loss can lie far higher. Over 8 eV ε₁ often grazes zero, so the plasmon can be many eV wide, and another zero could have counted. Its energy hasn't been tested against measurement."], "caution": "The crystal's structure or ground state is in some doubt; see the notes after the results.", "structure": {"cell": {"a": 3.228, "c": 22.304}, "sites": [["Hf", "3a", 0, 0, 0], ["Hf", "3a", 0, 0, 0.2207], ["In", "3a", 0, 0, 0.4433], ["N", "3a", 0, 0, 0.6116]], "relaxed_in": "r²SCAN", "starting_structure": "a calculated one from the Alexandria database"}, "values": {"unscreened_plasma_energy_of_free_electrons_eV": 4.07, "least_unscreened_plasma_energy_over_polarisations_eV": 3.17, "polarisation_of_plasmon_and_onset": "across c", "lowest_plasmon_eV": 14.41, "interband_onset_eV": null, "reflectance_percent": {"450 nm": 50, "550 nm": 49, "633 nm": 49, "650 nm": 50}, "permittivity_at_633_nm": {"ε1": 3.9, "ε2": 18}, "interband_ε2": {"0.5 eV": 22, "0.75 eV": 16, "1 eV": 21, "1.25 eV": 29, "1.5 eV": 26, "2 eV": 18, "3 eV": 15, "5 eV": 7.3}, "colour_CIELAB": {"L*": 76, "a*": 0, "b*": 0, "C*": 1}, "sunlight_absorbed_by_an_opaque_piece_percent": 47, "daylight_through_a_10_nm_film_percent": 24, "width_of_hyperbolic_range_eV": 0.0, "absorption_of_a_small_sphere_in_water_um2_per_um3": {"400 to 700 nm": 14, "700 to 1350 nm": 5.0}, "mean_interband_ε2_from_800_to_2500_nm": 23}, "ground_state": {"method": "r²SCAN", "program": "dft", "energy_above_hull_meV_per_atom": 15, "magnetic_order": "none"}, "notes_on_the_results": {"notes": ["The free electrons' plasma energy is 4.07 eV (4.5 across c and 3.2 along c). The plasmon is given for light polarised across c, where the crystal conducts best. That polarisation's ε₁ first rises through zero at 0.87 eV, but with an ε₂ of 18 that is too damped to count as a plasmon. The lowest zero that is sharp, or has little loss, is the plasmon at 14.41 eV.", "Up to 8 eV, the mean ε₂ of the transitions between bands has a local peak of 29 at 1.3 eV. For light polarised across c, the ε₂ of the transitions between bands is already over 1 at 0.3 eV, the lowest energy that is looked at, so no onset is given. A clear window, in which it stays under 1 just above the plasmon, is looked for only where the plasmon lies under 5 eV.", "The absorption of a small sphere of it in water has no strong, clear peak between 0.5 and 5 eV, but rises to 60 μm² per μm³ by 5 eV. The sphere's plasmon needs ε₁ near −3.5 and a small ε₂.", "From 5.28 eV to 6.25 eV, ε₁ is negative for one polarisation and positive for another, and that is the widest of several such stretches. But to count as hyperbolic it has to be larger in size than ε₂ in both, and no such range is 0.05 eV wide. Within that stretch it comes nearest at 5.35 eV, where ε is 0.81 + 7.7i across c and −1.1 + 10i along c.", "The remaining notes are on the crystal's structure and ground state.", "The crystal lies 15 meV per atom above another structure of this formula, one built by analogy with a form of Zr₂InN, in space group P6_3/mmc."]}, "run_times": {"this_property": ["r²SCAN single point with independent-particle optics (4 atoms, 1,024 k-points, 31 empty bands): 25 min on 4 vCPUs (AMD EPYC)."]}}